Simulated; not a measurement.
{"series": "A molecule breaks one of a surface atom's bonds (the etchant: HBr; the proton's relay: none; the atom's end groups: F₂; the atom's bonds to the solid: 2; the earlier steps: 1 × HF; the kind of bond: one to the solid)", "what_changes": "the surface and its site", "about": "These values are gathered from the members' own records, and the series may have further members that aren't given here. A pair of members is compared in the methods that have both. The methods disagree on it if two put it in opposite orders, each by more than any stated margin, and it's otherwise too close to tell if one is within that margin. Signs are counted likewise. A percentage is null where the mean size is within the margin. Agreement between methods doesn't show that they're right.", "quantities": [{"quantity": "the barrier from the lowest earlier minimum on the surface to the saddle, in eV", "methods_and_checks": ["Plane-wave PAW DFT on slabs in VASP 6.6.1, with no zero-point terms. A learned potential proposed the structures, r²SCAN+rVV10 converged them, and any other method is a single point on those. Where 17 saddles from the same search were set against experiments, mostly for small molecules on silicon and metals, r²SCAN+rVV10's energy from the gas was off by 0.38 eV on average (70% of their mean size), and too low in 16. Against seven measured activation energies of eliminations from silanes, halodisilanes and germanes in the gas, r²SCAN+rVV10 with zero-point terms was off by 0.18 eV on average (8%), and missed our mark on the changes between like reactions (0.28 eV off, or about 100% of their mean size). On those molecules ωB97M-V (7%) and CCSD(T) (5%) met our marks. The highest step of one atom's removal didn't predict the measured activation energies of eight whole etches of Si and SiO₂, and missed our mark. Three of those, all by halogens or their atoms, had a stage for which no path to a stable product was found, and the other five were off by 0.8 eV on average (about 80%). These checks, and any counts of repeated searches, are from calculations in our DFT code, another code. The quickest 26 of 28 steps that were searched afresh in both codes had the same sort of outcome, though in one a search found only a part of the path. Their r²SCAN+rVV10 barriers and other energies differed by a mean 0.018 eV (under 2%), and by at most 0.05 eV but for two reaction energies (0.13 and 0.28 eV), whose searches probably found different products. The other 2 weren't compared. RPBE has no dispersion term, so can put a state that dispersion binds, as it does a large adsorbed molecule, far too high. The methods' agreement is therefore also counted without it. A value “on a cluster” is a hybrid's on the slab, corrected to the named method on a cluster that is cut from it, and so isn't independent of that hybrid's."], "members": [{"member": "amorphous SiO₂ with 4.1 OH per nm²; site 1; (*O)₂SiF₂; bond to *O (a back bond)", "note": "Its own record lists a doubt.", "r²SCAN+rVV10": 1.26, "CCSD(T) on a cluster": 1.57, "HSE06-D3(BJ)": 1.37, "rev-vdW-DF2": 1.24, "RPBE": 1.34, "ωB97M-V on a cluster": 1.45}, {"member": "α-cristobalite SiO₂(101) with 4.9 single silanols per nm²; site 1; (*O)₂SiF₂; bond to *O (a back bond)", "r²SCAN+rVV10": 1.58, "HSE06-D3(BJ)": 1.59, "rev-vdW-DF2": 1.52, "RPBE": 1.6}], "agreement": {"margin": 0.03, "all methods but CCSD(T) on a cluster and RPBE and ωB97M-V on a cluster": {"on_each_member's_sign": {"agree": 2, "disagree": 0}, "on_each_pair's_order": {"agree": 1, "disagree": 0}}, "all methods": {"on_each_member's_sign": {"agree": 2, "disagree": 0}, "on_each_pair's_order": {"agree": 1, "disagree": 0}}, "HSE06-D3(BJ) against r²SCAN+rVV10": {"on_each_member's_sign": {"agree": 2, "disagree": 0}, "on_each_pair's_order": {"agree": 1, "disagree": 0}, "mean_difference": 0.06, "mean_absolute_difference_as_percent_of_the_mean_size": 4.2, "mean_absolute_difference_in_changes_between_members_as_percent_of_their_mean_size": 31.3}, "rev-vdW-DF2 against r²SCAN+rVV10": {"on_each_member's_sign": {"agree": 2, "disagree": 0}, "on_each_pair's_order": {"agree": 1, "disagree": 0}, "mean_difference": -0.04, "mean_absolute_difference_as_percent_of_the_mean_size": 2.8, "mean_absolute_difference_in_changes_between_members_as_percent_of_their_mean_size": 12.5}, "RPBE against r²SCAN+rVV10": {"on_each_member's_sign": {"agree": 2, "disagree": 0}, "on_each_pair's_order": {"agree": 1, "disagree": 0}, "mean_difference": 0.05, "mean_absolute_difference_as_percent_of_the_mean_size": 3.5, "mean_absolute_difference_in_changes_between_members_as_percent_of_their_mean_size": 18.8}}}, {"quantity": "the largest rise on the whole way from the reactants to the products, any desorption included, in eV", "methods_and_checks": ["Plane-wave PAW DFT on slabs in VASP 6.6.1, with no zero-point terms. A learned potential proposed the structures, r²SCAN+rVV10 converged them, and any other method is a single point on those. Where 17 saddles from the same search were set against experiments, mostly for small molecules on silicon and metals, r²SCAN+rVV10's energy from the gas was off by 0.38 eV on average (70% of their mean size), and too low in 16. Against seven measured activation energies of eliminations from silanes, halodisilanes and germanes in the gas, r²SCAN+rVV10 with zero-point terms was off by 0.18 eV on average (8%), and missed our mark on the changes between like reactions (0.28 eV off, or about 100% of their mean size). On those molecules ωB97M-V (7%) and CCSD(T) (5%) met our marks. The highest step of one atom's removal didn't predict the measured activation energies of eight whole etches of Si and SiO₂, and missed our mark. Three of those, all by halogens or their atoms, had a stage for which no path to a stable product was found, and the other five were off by 0.8 eV on average (about 80%). These checks, and any counts of repeated searches, are from calculations in our DFT code, another code. The quickest 26 of 28 steps that were searched afresh in both codes had the same sort of outcome, though in one a search found only a part of the path. Their r²SCAN+rVV10 barriers and other energies differed by a mean 0.018 eV (under 2%), and by at most 0.05 eV but for two reaction energies (0.13 and 0.28 eV), whose searches probably found different products. The other 2 weren't compared. RPBE has no dispersion term, so can put a state that dispersion binds, as it does a large adsorbed molecule, far too high. The methods' agreement is therefore also counted without it. A value “on a cluster” is a hybrid's on the slab, corrected to the named method on a cluster that is cut from it, and so isn't independent of that hybrid's."], "members": [{"member": "amorphous SiO₂ with 4.1 OH per nm²; site 1; (*O)₂SiF₂; bond to *O (a back bond)", "note": "Its own record lists a doubt.", "r²SCAN+rVV10": 1.26, "CCSD(T) on a cluster": 1.57, "HSE06-D3(BJ)": 1.37, "rev-vdW-DF2": 1.24, "RPBE": 1.34, "ωB97M-V on a cluster": 1.45}, {"member": "α-cristobalite SiO₂(101) with 4.9 single silanols per nm²; site 1; (*O)₂SiF₂; bond to *O (a back bond)", "r²SCAN+rVV10": 1.58, "HSE06-D3(BJ)": 1.59, "rev-vdW-DF2": 1.52, "RPBE": 1.6}], "agreement": {"margin": 0.03, "all methods but CCSD(T) on a cluster and RPBE and ωB97M-V on a cluster": {"on_each_member's_sign": {"agree": 2, "disagree": 0}, "on_each_pair's_order": {"agree": 1, "disagree": 0}}, "all methods": {"on_each_member's_sign": {"agree": 2, "disagree": 0}, "on_each_pair's_order": {"agree": 1, "disagree": 0}}, "HSE06-D3(BJ) against r²SCAN+rVV10": {"on_each_member's_sign": {"agree": 2, "disagree": 0}, "on_each_pair's_order": {"agree": 1, "disagree": 0}, "mean_difference": 0.06, "mean_absolute_difference_as_percent_of_the_mean_size": 4.2, "mean_absolute_difference_in_changes_between_members_as_percent_of_their_mean_size": 31.3}, "rev-vdW-DF2 against r²SCAN+rVV10": {"on_each_member's_sign": {"agree": 2, "disagree": 0}, "on_each_pair's_order": {"agree": 1, "disagree": 0}, "mean_difference": -0.04, "mean_absolute_difference_as_percent_of_the_mean_size": 2.8, "mean_absolute_difference_in_changes_between_members_as_percent_of_their_mean_size": 12.5}, "RPBE against r²SCAN+rVV10": {"on_each_member's_sign": {"agree": 2, "disagree": 0}, "on_each_pair's_order": {"agree": 1, "disagree": 0}, "mean_difference": 0.05, "mean_absolute_difference_as_percent_of_the_mean_size": 3.5, "mean_absolute_difference_in_changes_between_members_as_percent_of_their_mean_size": 18.8}}}, {"quantity": "the saddle's energy from the gas, in eV", "methods_and_checks": ["Plane-wave PAW DFT on slabs in VASP 6.6.1, with no zero-point terms. A learned potential proposed the structures, r²SCAN+rVV10 converged them, and any other method is a single point on those. Where 17 saddles from the same search were set against experiments, mostly for small molecules on silicon and metals, r²SCAN+rVV10's energy from the gas was off by 0.38 eV on average (70% of their mean size), and too low in 16. Against seven measured activation energies of eliminations from silanes, halodisilanes and germanes in the gas, r²SCAN+rVV10 with zero-point terms was off by 0.18 eV on average (8%), and missed our mark on the changes between like reactions (0.28 eV off, or about 100% of their mean size). On those molecules ωB97M-V (7%) and CCSD(T) (5%) met our marks. The highest step of one atom's removal didn't predict the measured activation energies of eight whole etches of Si and SiO₂, and missed our mark. Three of those, all by halogens or their atoms, had a stage for which no path to a stable product was found, and the other five were off by 0.8 eV on average (about 80%). These checks, and any counts of repeated searches, are from calculations in our DFT code, another code. The quickest 26 of 28 steps that were searched afresh in both codes had the same sort of outcome, though in one a search found only a part of the path. Their r²SCAN+rVV10 barriers and other energies differed by a mean 0.018 eV (under 2%), and by at most 0.05 eV but for two reaction energies (0.13 and 0.28 eV), whose searches probably found different products. The other 2 weren't compared. RPBE has no dispersion term, so can put a state that dispersion binds, as it does a large adsorbed molecule, far too high. The methods' agreement is therefore also counted without it. A value “on a cluster” is a hybrid's on the slab, corrected to the named method on a cluster that is cut from it, and so isn't independent of that hybrid's."], "members": [{"member": "amorphous SiO₂ with 4.1 OH per nm²; site 1; (*O)₂SiF₂; bond to *O (a back bond)", "note": "Its own record lists a doubt.", "r²SCAN+rVV10": 0.86, "CCSD(T) on a cluster": 1.12, "HSE06-D3(BJ)": 0.9, "rev-vdW-DF2": 0.84, "RPBE": 1.34, "ωB97M-V on a cluster": 1.0}, {"member": "α-cristobalite SiO₂(101) with 4.9 single silanols per nm²; site 1; (*O)₂SiF₂; bond to *O (a back bond)", "r²SCAN+rVV10": 1.09, "CCSD(T) on a cluster": 1.33, "HSE06-D3(BJ)": 1.09, "rev-vdW-DF2": 1.05, "RPBE": 1.48, "ωB97M-V on a cluster": 1.21}], "agreement": {"margin": 0.03, "all methods but CCSD(T) on a cluster and RPBE and ωB97M-V on a cluster": {"on_each_member's_sign": {"agree": 2, "disagree": 0}, "on_each_pair's_order": {"agree": 1, "disagree": 0}}, "all methods": {"on_each_member's_sign": {"agree": 2, "disagree": 0}, "on_each_pair's_order": {"agree": 1, "disagree": 0}}, "HSE06-D3(BJ) against r²SCAN+rVV10": {"on_each_member's_sign": {"agree": 2, "disagree": 0}, "on_each_pair's_order": {"agree": 1, "disagree": 0}, "mean_difference": 0.02, "mean_absolute_difference_as_percent_of_the_mean_size": 2.1, "mean_absolute_difference_in_changes_between_members_as_percent_of_their_mean_size": 17.4}, "rev-vdW-DF2 against r²SCAN+rVV10": {"on_each_member's_sign": {"agree": 2, "disagree": 0}, "on_each_pair's_order": {"agree": 1, "disagree": 0}, "mean_difference": -0.03, "mean_absolute_difference_as_percent_of_the_mean_size": 3.1, "mean_absolute_difference_in_changes_between_members_as_percent_of_their_mean_size": 8.7}, "CCSD(T) on a cluster against r²SCAN+rVV10": {"on_each_member's_sign": {"agree": 2, "disagree": 0}, "on_each_pair's_order": {"agree": 1, "disagree": 0}, "mean_difference": 0.25, "mean_absolute_difference_as_percent_of_the_mean_size": 25.6, "mean_absolute_difference_in_changes_between_members_as_percent_of_their_mean_size": 8.7}, "RPBE against r²SCAN+rVV10": {"on_each_member's_sign": {"agree": 2, "disagree": 0}, "on_each_pair's_order": {"agree": 1, "disagree": 0}, "mean_difference": 0.435, "mean_absolute_difference_as_percent_of_the_mean_size": 44.6, "mean_absolute_difference_in_changes_between_members_as_percent_of_their_mean_size": 39.1}, "ωB97M-V on a cluster against r²SCAN+rVV10": {"on_each_member's_sign": {"agree": 2, "disagree": 0}, "on_each_pair's_order": {"agree": 1, "disagree": 0}, "mean_difference": 0.13, "mean_absolute_difference_as_percent_of_the_mean_size": 13.3, "mean_absolute_difference_in_changes_between_members_as_percent_of_their_mean_size": 8.7}}}, {"quantity": "the adsorption energy, in eV", "methods_and_checks": ["Plane-wave PAW DFT on slabs in VASP 6.6.1, with no zero-point terms. A learned potential proposed the structures, r²SCAN+rVV10 converged them, and any other method is a single point on those. Where 17 saddles from the same search were set against experiments, mostly for small molecules on silicon and metals, r²SCAN+rVV10's energy from the gas was off by 0.38 eV on average (70% of their mean size), and too low in 16. Against seven measured activation energies of eliminations from silanes, halodisilanes and germanes in the gas, r²SCAN+rVV10 with zero-point terms was off by 0.18 eV on average (8%), and missed our mark on the changes between like reactions (0.28 eV off, or about 100% of their mean size). On those molecules ωB97M-V (7%) and CCSD(T) (5%) met our marks. The highest step of one atom's removal didn't predict the measured activation energies of eight whole etches of Si and SiO₂, and missed our mark. Three of those, all by halogens or their atoms, had a stage for which no path to a stable product was found, and the other five were off by 0.8 eV on average (about 80%). These checks, and any counts of repeated searches, are from calculations in our DFT code, another code. The quickest 26 of 28 steps that were searched afresh in both codes had the same sort of outcome, though in one a search found only a part of the path. Their r²SCAN+rVV10 barriers and other energies differed by a mean 0.018 eV (under 2%), and by at most 0.05 eV but for two reaction energies (0.13 and 0.28 eV), whose searches probably found different products. The other 2 weren't compared. RPBE has no dispersion term, so can put a state that dispersion binds, as it does a large adsorbed molecule, far too high. The methods' agreement is therefore also counted without it. A value “on a cluster” is a hybrid's on the slab, corrected to the named method on a cluster that is cut from it, and so isn't independent of that hybrid's."], "members": [{"member": "amorphous SiO₂ with 4.1 OH per nm²; site 1; (*O)₂SiF₂; bond to *O (a back bond)", "note": "Its own record lists a doubt.", "r²SCAN+rVV10": -0.4, "CCSD(T) on a cluster": -0.45, "HSE06-D3(BJ)": -0.47, "rev-vdW-DF2": -0.4, "RPBE": 0.0, "ωB97M-V on a cluster": -0.45}, {"member": "α-cristobalite SiO₂(101) with 4.9 single silanols per nm²; site 1; (*O)₂SiF₂; bond to *O (a back bond)", "r²SCAN+rVV10": -0.49, "HSE06-D3(BJ)": -0.5, "rev-vdW-DF2": -0.47, "RPBE": -0.12}], "agreement": {"margin": 0.03, "all methods but CCSD(T) on a cluster and RPBE and ωB97M-V on a cluster": {"on_each_member's_sign": {"agree": 2, "disagree": 0}, "on_each_pair's_order": {"agree": 0, "disagree": 0, "too_close_to_tell": 1}}, "all methods": {"on_each_member's_sign": {"agree": 1, "disagree": 0, "too_close_to_tell": 1}, "on_each_pair's_order": {"agree": 0, "disagree": 0, "too_close_to_tell": 1}}, "HSE06-D3(BJ) against r²SCAN+rVV10": {"on_each_member's_sign": {"agree": 2, "disagree": 0}, "on_each_pair's_order": {"agree": 0, "disagree": 0, "too_close_to_tell": 1}, "mean_difference": -0.04, "mean_absolute_difference_as_percent_of_the_mean_size": 9.0, "mean_absolute_difference_in_changes_between_members_as_percent_of_their_mean_size": 66.7}, "rev-vdW-DF2 against r²SCAN+rVV10": {"on_each_member's_sign": {"agree": 2, "disagree": 0}, "on_each_pair's_order": {"agree": 1, "disagree": 0}, "mean_difference": 0.01, "mean_absolute_difference_as_percent_of_the_mean_size": 2.2, "mean_absolute_difference_in_changes_between_members_as_percent_of_their_mean_size": 22.2}, "RPBE against r²SCAN+rVV10": {"on_each_member's_sign": {"agree": 1, "disagree": 0, "too_close_to_tell": 1}, "on_each_pair's_order": {"agree": 1, "disagree": 0}, "mean_difference": 0.385, "mean_absolute_difference_as_percent_of_the_mean_size": 86.5, "mean_absolute_difference_in_changes_between_members_as_percent_of_their_mean_size": 33.3}}}, {"quantity": "the reaction energy, in eV", "methods_and_checks": ["Plane-wave PAW DFT on slabs in VASP 6.6.1, with no zero-point terms. A learned potential proposed the structures, r²SCAN+rVV10 converged them, and any other method is a single point on those. Where 17 saddles from the same search were set against experiments, mostly for small molecules on silicon and metals, r²SCAN+rVV10's energy from the gas was off by 0.38 eV on average (70% of their mean size), and too low in 16. Against seven measured activation energies of eliminations from silanes, halodisilanes and germanes in the gas, r²SCAN+rVV10 with zero-point terms was off by 0.18 eV on average (8%), and missed our mark on the changes between like reactions (0.28 eV off, or about 100% of their mean size). On those molecules ωB97M-V (7%) and CCSD(T) (5%) met our marks. The highest step of one atom's removal didn't predict the measured activation energies of eight whole etches of Si and SiO₂, and missed our mark. Three of those, all by halogens or their atoms, had a stage for which no path to a stable product was found, and the other five were off by 0.8 eV on average (about 80%). These checks, and any counts of repeated searches, are from calculations in our DFT code, another code. The quickest 26 of 28 steps that were searched afresh in both codes had the same sort of outcome, though in one a search found only a part of the path. Their r²SCAN+rVV10 barriers and other energies differed by a mean 0.018 eV (under 2%), and by at most 0.05 eV but for two reaction energies (0.13 and 0.28 eV), whose searches probably found different products. The other 2 weren't compared. RPBE has no dispersion term, so can put a state that dispersion binds, as it does a large adsorbed molecule, far too high. The methods' agreement is therefore also counted without it. A value “on a cluster” is a hybrid's on the slab, corrected to the named method on a cluster that is cut from it, and so isn't independent of that hybrid's."], "members": [{"member": "amorphous SiO₂ with 4.1 OH per nm²; site 1; (*O)₂SiF₂; bond to *O (a back bond)", "note": "Its own record lists a doubt. It's to the lowest product found. The path's own is +0.05 eV in r²SCAN+rVV10.", "r²SCAN+rVV10": -0.05, "HSE06-D3(BJ)": -0.06, "rev-vdW-DF2": -0.07, "RPBE": 0.08}, {"member": "α-cristobalite SiO₂(101) with 4.9 single silanols per nm²; site 1; (*O)₂SiF₂; bond to *O (a back bond)", "note": "It's to the lowest product found, which is at another bond or site than the path. The path's own is +0.25 eV in r²SCAN+rVV10.", "r²SCAN+rVV10": 0.1, "HSE06-D3(BJ)": 0.03, "rev-vdW-DF2": 0.08, "RPBE": 0.37}], "agreement": {"margin": 0.03, "all methods but RPBE": {"on_each_member's_sign": {"agree": 1, "disagree": 0, "too_close_to_tell": 1}, "on_each_pair's_order": {"agree": 1, "disagree": 0}}, "all methods": {"on_each_member's_sign": {"agree": 0, "disagree": 1, "too_close_to_tell": 1}, "on_each_pair's_order": {"agree": 1, "disagree": 0}}, "HSE06-D3(BJ) against r²SCAN+rVV10": {"on_each_member's_sign": {"agree": 1, "disagree": 0, "too_close_to_tell": 1}, "on_each_pair's_order": {"agree": 1, "disagree": 0}, "mean_difference": -0.04, "mean_absolute_difference_as_percent_of_the_mean_size": 53.3, "mean_absolute_difference_in_changes_between_members_as_percent_of_their_mean_size": 40.0}, "rev-vdW-DF2 against r²SCAN+rVV10": {"on_each_member's_sign": {"agree": 2, "disagree": 0}, "on_each_pair's_order": {"agree": 1, "disagree": 0}, "mean_difference": -0.02, "mean_absolute_difference_as_percent_of_the_mean_size": 26.7, "mean_absolute_difference_in_changes_between_members_as_percent_of_their_mean_size": 0.0}, "RPBE against r²SCAN+rVV10": {"on_each_member's_sign": {"agree": 1, "disagree": 1}, "on_each_pair's_order": {"agree": 1, "disagree": 0}, "mean_difference": 0.2, "mean_absolute_difference_as_percent_of_the_mean_size": 266.7, "mean_absolute_difference_in_changes_between_members_as_percent_of_their_mean_size": 93.3}}}]}